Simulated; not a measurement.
{"formula": "KMgNiCl6", "space_group": "C2", "property": "altermagnetism and spin splitting", "method": {"name": "r²SCAN+U+rVV10 (U = 2.4 eV on Ni)", "program": "dft", "known_error": "Its classing of a given order agreed with a second analysis for all 137 antiferromagnets in our tests, so it is as sure as the calculated order and structure."}, "notes": ["In the calculated order, spins are opposed in all of the Ni–Ni pairs at 6.12 Å and in none at 6.42 Å. The real crystal's pattern can be another.", "The remaining notes are on the crystal's structure and ground state.", "In our tests on five chlorides and bromides, the gap in r²SCAN with a U was up to 1.5 eV too narrow.", "r²SCAN+U+rVV10 can choose the wrong magnetic order, or give one to a crystal that really has none."], "structure": {"cell": {"a": 6.418, "b": 10.425, "c": 6.852, "beta": 92.54}, "sites": [["K", "2a", 0, 0, 0], ["Mg", "2b", 0, 0.6741, 0.5], ["Ni", "2b", 0, 0.3289, 0.5], ["Cl", "4c", 0.1342, 0.4856, 0.6941], ["Cl", "4c", 0.172, 0.1815, 0.6885], ["Cl", "4c", 0.1995, 0.815, 0.7155]], "relaxed_in": "r²SCAN+U+rVV10 (U = 2.4 eV on Ni)", "starting_structure": "a calculated one from the Alexandria database"}, "values": {"is_altermagnet": false, "largest_spin_moment_within_a_sphere_μB": 1.19}, "ground_state": {"method": "r²SCAN+U+rVV10", "program": "dft", "energy_above_hull_meV_per_atom": 107, "magnetic_order": "antiferromagnetic"}, "notes_on_the_results": {"notes": ["It isn't an altermagnet, since a translation takes one spin's atoms to the other's, which makes the two spins' bands the same at every k-point. None of the orders that were searched is one."]}}